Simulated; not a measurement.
{"formula": "Na3Au(S2O3)2·2H2O", "space_group": "P2_1/c", "property": "Mössbauer parameters", "of": {"nucleus": "197Au"}, "method": {"name": "r²SCAN", "program": "dft", "known_error": "Those of linear gold(I) were 11 to 38% too small, and those of square-planar gold(III) up to 1.9 mm/s off, most of all where the measured one is near zero."}, "notes": ["Spin–orbit coupling is left out, which can move the gradients at and beside Au. In our tests it moved some heavy elements' by next to nothing, and Bi's in Bi₂Se₃ by over half.", "The line was fitted to shifts from −1.47 to +2.45 mm/s, so one outside that range may be further off.", "The remaining notes are on the crystal's structure and ground state.", "In our tests on compounds of Rh, Ir, Pd, Pt or Au with oxygen or a halogen, the gap in r²SCAN was typically 30 to 50% narrower than HSE06's, which may itself be too wide.", "With spin–orbit coupling a gap in r²SCAN is usually too narrow, so it needn't be nearer the real one than the gap without."], "caution": "The crystal's structure or ground state is in some doubt; see the notes after the results.", "values": {"sites": {"Au": {"isomer_shift_mm_per_s": null, "quadrupole_splitting_mm_per_s": -5.92, "Vzz_1e21_V_per_m2": -55.5, "asymmetry": 0.18, "Vzz_axis": "towards a neighbouring S"}}}, "structure": {"cell": {"a": 5.43, "b": 11.355, "c": 18.143, "beta": 97.93}, "sites": [["Na", "4e", 0.1495, 0.1748, 0.2829], ["Na", "4e", 0.1832, 0.5891, 0.8752], ["Na", "4e", 0.2567, 0.6045, 0.0886], ["Au", "4e", 0.3512, 0.066, 0.9281], ["H", "4e", 0.0229, 0.1923, 0.1277], ["H", "4e", 0.123, 0.6724, 0.6297], ["H", "4e", 0.2211, 0.6691, 0.341], ["H", "4e", 0.3168, 0.7038, 0.6975], ["S", "4e", 0.1457, 0.1732, 0.0067], ["S", "4e", 0.2797, 0.1569, 0.4992], ["S", "4e", 0.3766, 0.0345, 0.741], ["S", "4e", 0.4691, 0.0393, 0.158], ["O", "4e", 0.0748, 0.7202, 0.3349], ["O", "4e", 0.1159, -0.0003, 0.7213], ["O", "4e", 0.1557, 0.0915, 0.5533], ["O", "4e", 0.1785, 0.7362, 0.6633], ["O", "4e", 0.2017, 0.1152, 0.4225], ["O", "4e", 0.4056, 0.163, 0.7462], ["O", "4e", 0.4485, 0.6539, 0.983], ["O", "4e", 0.4677, 0.0177, 0.3113]], "relaxed_in": "r²SCAN", "starting_structure": "a calculated one from the Materials Project"}, "ground_state": {"method": "r²SCAN", "program": "dft", "energy_above_hull_meV_per_atom": 49, "magnetic_order": "none"}, "notes_on_the_results": {"notes": ["The parameters are for atoms at rest. Velocities are for the γ ray of 77.3 keV. The splitting has the sign of eQVzz, for the ground level's tabulated quadrupole moment Q of +547 mb (Stone, IAEA, INDC(NDS)-0833, 2021).", "At Au the isomer shift comes out as +2.92 mm/s.", "By Löwdin's projections in the DFT code, Au's d orbitals hold 9.67 electrons, and dxy + dx²−y² − (dxz + dyz)/2 − dz² is +0.26, with z along the axis of Vzz. These counts move charge from anions to cations, so they compare only between sites with like neighbours, and to about 0.03 electron. A positive imbalance makes Vzz more positive, but uneven p orbitals, which aren't counted, often outweigh it.", "The isomer shift is against a source in Pt, from the density at the nucleus by a straight line that is fitted to the measured shifts of 12 sites. It misses those by nearly a fifth of their range, so the shift isn't given as a value.", "The remaining notes are on the crystal's structure and ground state.", "The ground state's band edges weren't searched for again with spin–orbit coupling, so its gap with that may be too wide."]}, "run_times": {"this_property": ["r²SCAN single point with electric field gradients (80 atoms, 42 k-points): 95 s on 4 vCPUs (Intel Xeon).", "r²SCAN single point (80 atoms, 42 k-points): 51 s on 16 vCPUs (AMD EPYC).", "Together these used 20 vCPU-minutes."]}}